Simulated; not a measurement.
{"formula": "LaIn2Sn2", "space_group": "Cmcm", "property": "relaxed structure and formation energy", "method": {"name": "r²SCAN", "program": "dft", "known_error": "On alloys and other crystals with few anions or none in our tests, it missed measured formation enthalpies by 0.05 eV per atom and volumes by 1.5% on average. Its competing phases and elements may have used any of our builds. Put on one zero, their energies agreed within 0.13 meV per atom in nine of ten, but about one magnetic run in fifty ended in another state."}, "notes": ["A learned potential took the relaxation's first steps, and DFT finished it. No distortion of lower symmetry was looked for, except any that an order of spins or orbitals brings, so the crystal may be unstable against one.", "The values with spin–orbit coupling rest on a further run, with no atom moved. All the others leave it out.", "The hull is built from a list of measured and predicted phases of these elements, in the same method. Most of those were relaxed by a learned potential and then loosely by DFT, which in a few left the potential's cell as it was.", "The states at the Fermi level are averaged over about 0.1 eV.", "A label such as In1 counts that element's sites, in the structure's order.", "The formation energy is relative to double hcp La, tetragonal In and grey Sn.", "Our list of phases has no other structure of this formula, so none was compared.", "r²SCAN puts grey tin, the reference for Sn, about 0.1 eV per atom too far below white tin, the metal (against the real difference in Mehl et al., arXiv:2010.07168). So a metal's formation energy can be about 0.1 eV too high for each Sn atom, as our fit to measured intermetallics also finds, with a wide scatter. That changes its energy above the hull only where elemental Sn is a competing phase."], "structure": {"cell": {"a": 4.662, "b": 25.314, "c": 4.638}, "sites": [["La", "4c", 0, 0.1479, 0.25], ["In", "4c", 0, 0.5456, 0.25], ["In", "4c", 0, 0.9557, 0.25], ["Sn", "4c", 0, 0.3582, 0.25], ["Sn", "4c", 0, 0.7494, 0.25]], "relaxed_in": "r²SCAN", "before_relaxation": {"source": "a calculated one from the Alexandria database", "space_group": "Cmcm", "cell": {"a": 4.671, "b": 25.408, "c": 4.649}, "sites": [["La", "4c", 0, 0.1486, 0.25], ["In", "4c", 0, 0.5465, 0.25], ["In", "4c", 0, 0.9538, 0.25], ["Sn", "4c", 0, 0.3553, 0.25], ["Sn", "4c", 0, 0.7495, 0.25]]}}, "values": {"formation_energy_eV_per_atom": -0.399, "energy_above_hull_meV_per_atom": 82, "cohesive_energy_eV_per_atom": 3.45, "band_gap_eV": 0.0, "states_at_fermi_level_per_eV_per_atom": 0.6, "unenhanced_sommerfeld_coefficient_mJ_per_K2_per_mol_of_atoms": 1.42, "density_g_per_cm3": 7.35, "volume_Å3_per_atom": 27.36, "magnetic_order": "none", "formation_energy_with_spin_orbit_eV_per_atom": -0.402, "band_gap_with_spin_orbit_eV": 0.0, "states_at_fermi_level_with_spin_orbit_per_eV_per_atom": 0.6, "dimensions_of_bonding": 3, "is_polar": false, "nearest_neighbours_Å": {"In–In": 3.22, "La–Sn": 3.29, "Sn–Sn": 3.29}, "neighbours": {"La": "8 Sn (4 at 3.29, 2 at 3.47 and 2 at 3.48 Å) and 4 In (2 at 3.48 and 2 at 3.50 Å) [cuboctahedron]", "In1": "8 In (2 at 3.26, 2 at 3.27 and 4 at 3.29 Å), 2 Sn at 3.36 Å and 2 La at 3.48 Å [cuboctahedron]", "In2": "8 In (2 at 3.22, 2 at 3.26 and 4 at 3.29 Å), 2 Sn at 3.40 Å and 2 La at 3.50 Å [cuboctahedron]", "Sn1": "4 La at 3.29 Å, 4 In (2 at 3.36 and 2 at 3.40 Å) and 4 Sn (2 at 3.58 and 2 at 3.61 Å) [cuboctahedron]", "Sn2": "8 Sn (4 at 3.29, 2 at 3.58 and 2 at 3.61 Å) and 4 La (2 at 3.47 and 2 at 3.48 Å)"}, "lowest_mixture_of_other_formulas": [{"formula": "LaIn2Sn", "space_group": "P4/mmm", "share_of_atoms": 0.8, "formation_energy_eV_per_atom": -0.601, "structure_is_from": "Alexandria"}, {"formula": "Sn", "share_of_atoms": 0.2}], "energy_above_that_mixture_meV_per_atom": 82}, "notes_on_the_results": {"notes": ["No lower state came from starting with parallel or opposed spins."]}, "run_times": {"relaxation_and_ground_state": ["The learned potential PET-MAD, first guess at the structure, which DFT may not use (10 atoms): 22 s on 4 vCPUs (AMD EPYC).", "r²SCAN single point, 9 runs (10 atoms): from 14 s (120 k-points, light settings) to 48 s (120 k-points, spin-polarised, light settings) on 4 vCPUs (Intel Xeon), summing to 4.0 min.", "r²SCAN single point, 4 runs (20 atoms, spin-polarised, light settings): from 15 s (60 k-points) to 49 s (98 k-points) on 16 vCPUs (Intel Xeon), summing to 1.8 min.", "r²SCAN relaxation, 2 runs (10 atoms, 8 steps): 26 s (160 k-points) and 29 s (128 k-points) on 16 vCPUs (Intel Xeon).", "r²SCAN single point with band energies (10 atoms, 243 k-points, bands at 152 k-points): 16 s on 16 vCPUs (Intel Xeon).", "r²SCAN single point with density of states (10 atoms, 100 k-points, 800-point k-mesh for the density of states): 12 s on 16 vCPUs (Intel Xeon).", "r²SCAN+SOC single point with density of states (10 atoms, 100 k-points, 800-point k-mesh for the density of states): 54 s on 16 vCPUs (Intel Xeon).", "Together these used 83 vCPU-minutes."]}}